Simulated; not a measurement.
{"formula": "Ba2PdCu2", "space_group": "C2/m", "property": "optical response and colour of a metal", "method": {"name": "r²SCAN", "program": "dft", "known_error": "In our tests on 21 metals, its reflectance near 633 nm missed the measured one by 4 percentage points in the median, but by 19 to 28 in copper, TiN and AuAl₂, and in an earlier test by 38 in VN."}, "notes": ["The spectrum is that of independent particles, without local fields or spin–orbit coupling. The free electrons' damping isn't calculated, but taken as 0.1 eV. The transitions between bands are smeared by 0.1 eV, and their lifetimes, which would smooth peaks and dips, are left out.", "A reflectance is a flat surface's at normal incidence, and the colour is that of its mirror reflection in daylight. They and ε are means over polarisations. The film is free-standing and has that mean ε, and the sunlight is AM1.5G. The sphere is far smaller than the wavelength, and a value for a range is a mean over photon energy. The dip is the lowest clear local minimum from 390 to 750 nm, and its place is only rough.", "r²SCAN puts the filled d bands of Cu too high, so any transitions from them begin too low, in a true metal by some tenths of an eV.", "The lowest plasmon is taken as the first energy at which ε₁ rises through zero with an ε₂ under 2, or under 5 if that zero is sharp. The strongest peak of energy loss can lie far higher."], "values": {"unscreened_plasma_energy_of_free_electrons_eV": 2.74, "least_unscreened_plasma_energy_over_polarisations_eV": 2.33, "polarisation_of_plasmon_and_onset": "in the direction in which the crystal conducts best", "lowest_plasmon_eV": 6.51, "interband_onset_eV": null, "reflectance_percent": {"450 nm": 42, "550 nm": 42, "633 nm": 47, "650 nm": 48}, "permittivity_at_633_nm": {"ε1": -1.2, "ε2": 12}, "dip_in_reflectance": {"wavelength_nm": 480, "reflectance_percent": 41}, "interband_ε2": {"0.5 eV": 33, "0.75 eV": 29, "1 eV": 23, "1.25 eV": 17, "1.5 eV": 14, "2 eV": 11, "3 eV": 9.6, "5 eV": 3.5}, "plasmonic_quality_−ε1/ε2_at_633_nm": 0.1, "colour_CIELAB": {"L*": 72, "a*": 3, "b*": 1, "C*": 4}, "sunlight_absorbed_by_an_opaque_piece_percent": 50, "daylight_through_a_10_nm_film_percent": 40, "width_of_hyperbolic_range_eV": 0.0, "absorption_of_a_small_sphere_in_water_um2_per_um3": {"400 to 700 nm": 22, "700 to 1350 nm": 8.2}, "mean_interband_ε2_from_800_to_2500_nm": 23}, "structure": {"cell": {"a": 11.71, "b": 4.496, "c": 11.686, "beta": 115.6}, "sites": [["Ba", "4i", 0.097, 0, 0.3902], ["Ba", "4i", 0.2973, 0, 0.8641], ["Pd", "4i", 0.4358, 0, 0.1838], ["Cu", "4i", 0.0335, 0, 0.9147], ["Cu", "4i", 0.4056, 0, 0.3912]], "relaxed_in": "r²SCAN", "starting_structure": "a calculated one from the Alexandria database"}, "ground_state": {"method": "r²SCAN", "program": "dft", "energy_above_hull_meV_per_atom": 64, "magnetic_order": "none"}, "notes_on_the_results": {"notes": ["The free electrons' plasma energy is 2.74 eV (3.2 at 5° from c, 2.6 along b and 2.3 nearly perpendicular to the bc plane). The plasmon is given for light polarised in the direction in which the crystal conducts best. With the transitions between bands, the lowest plasmon lies at 6.51 eV, where that polarisation's ε₁ rises through zero and ε₂, with the free electrons' part, is 1.6.", "For light polarised in the direction in which the crystal conducts best, the ε₂ of the transitions between bands is already over 1 at 0.3 eV, the lowest energy that is looked at, so no onset is given. A clear window, in which it stays under 1 just above the plasmon, is looked for only where the plasmon lies under 5 eV.", "At 633 nm, by axis, ε is −3.6 + 13i at 4° from c, −2.0 + 11i along b and 2.1 + 11i nearly perpendicular to the bc plane. Depending on the polarisation, the reflectance runs from 40 to 53%, a contrast of 13 points.", "The absorption of a small sphere of it in water has no strong, clear peak between 0.5 and 5 eV, but rises to 128 μm² per μm³ by 5 eV. The sphere's plasmon needs ε₁ near −3.5 and a small ε₂.", "From 0.64 eV to 3.94 eV, ε₁ is negative for one polarisation and positive for another, and that is the widest of several such stretches. But to count as hyperbolic it has to be larger in size than ε₂ in both, and no such range is 0.05 eV wide. Within that stretch it comes nearest at 1.16 eV, where ε is −9.9 + 17i at 8° from c and 4.4 + 15i nearly perpendicular to the bc plane."]}, "run_times": {"this_property": ["r²SCAN single point with independent-particle optics (10 atoms, 240 k-points, 183 bands, k·p interpolation between the k-points): 78 s on 16 vCPUs (AMD EPYC)."]}}